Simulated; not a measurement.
{"series": "The electrode's outermost Ti site at interface 1, in a stack of monoclinic ZrO₂(010) between TiN(001) electrodes, by what takes it", "what_changes": "what takes it", "about": "These values are gathered from the members' own records, and the series may have further members that aren't given here. A pair of members is compared in the methods that have both. The methods disagree on it if two put it in opposite orders, each by more than any stated margin, and it's otherwise too close to tell if one is within that margin. Signs are counted likewise. A percentage is null where the mean size is within the margin. Agreement between methods doesn't show that they're right.", "quantities": [{"quantity": "the formation energy at the electrode's Fermi level, with atoms from their elements, in eV", "methods_and_checks": ["Plane-wave PAW DFT, with waves that fade out about a cutoff of 510 eV and end at 561, a shifted 2×2×1 k-mesh and 0.2 eV of Gaussian smearing, extrapolated to none. The meta-GGA r²SCAN relaxed all the atoms, and so did the screened hybrid HSE06 for a defect that was put over 3.5 Å into the oxide. The other values, with the meta-GGA LAK's and the GGA PBEsol's, are single points on r²SCAN's structures. Each functional's last run had a search for lower electronic states, and a free spin unless a note says otherwise. A hybrid gives the oxide the widest gap of these, and is the least suited to the metal. Against 10 measured barriers for electrons, in stacks with stoichiometric interfaces, HSE06 was 1.34 eV off on average (42% of their size), mostly too low. That failed our check, as it did no better between like cases than predicting no change. Against 8 measured barriers for electrons, in stacks with oxidised interfaces, HSE06 was 0.80 eV off on average (25% of their size), mostly too low. That failed our check, as it did no better between like cases than predicting no change. A defect's shift of the barrier had the measured sign in 9 of 9 cases in HSE06, as a median over sites, though 7 of those medians were under 0.1 eV. No formation energy or size of a shift was checked. The cell is neutral, so any charge on the defect comes from the electrodes, whose Fermi level sets it. Every value is for this cell's 9.2 × 10¹³ defects per cm², with no correction to a lone defect. Inside the oxide that density favours smaller charges, lowers a positive defect's levels and raises a negative one's. No value has vibrations or temperature. The electrode has drawn O outwards, so that the oxide's outer layers are rebuilt and have O vacancies of their own. This stack's scavenging energies on an inner site of N are for the electrode's middle plane. The site lies in the electrode's outer plane at interface 1, where Ti114 had five N and one O."], "members": [{"member": "Al", "note": "In LAK and PBEsol the oxide's inner atoms hold a little charge at the Fermi level, in the tails of the electrode's states or in states of their own.", "HSE06": 1.51, "LAK": 1.45, "r²SCAN": 1.47, "PBEsol": 1.6}, {"member": "a vacancy", "note": "In r²SCAN the bonding also changed over 5 Å from the defect (Zr129–O140), which is particular to this model, and the bands' shifts include that dipole. The barrier's shift is this form's, and not the defect's in general. In r²SCAN another form, in which no atom has left its site, is 0.30 eV higher, and at this cell's density shifts it by +0.29 eV instead of +0.04. In LAK and PBEsol the oxide's inner atoms hold a little charge at the Fermi level, in the tails of the electrode's states or in states of their own.", "HSE06": 4.04, "LAK": 3.15, "r²SCAN": 4.01, "PBEsol": 4.72}], "agreement": {"margin": 0.05, "all methods": {"on_each_member's_sign": {"agree": 2, "disagree": 0}, "on_each_pair's_order": {"agree": 1, "disagree": 0}}, "LAK against HSE06": {"on_each_member's_sign": {"agree": 2, "disagree": 0}, "on_each_pair's_order": {"agree": 1, "disagree": 0}, "mean_difference": -0.475, "mean_absolute_difference_as_percent_of_the_mean_size": 17.1, "mean_absolute_difference_in_changes_between_members_as_percent_of_their_mean_size": 32.8}, "r²SCAN against HSE06": {"on_each_member's_sign": {"agree": 2, "disagree": 0}, "on_each_pair's_order": {"agree": 1, "disagree": 0}, "mean_difference": -0.035, "mean_absolute_difference_as_percent_of_the_mean_size": 1.3, "mean_absolute_difference_in_changes_between_members_as_percent_of_their_mean_size": 0.4}, "PBEsol against HSE06": {"on_each_member's_sign": {"agree": 2, "disagree": 0}, "on_each_pair's_order": {"agree": 1, "disagree": 0}, "mean_difference": 0.385, "mean_absolute_difference_as_percent_of_the_mean_size": 13.9, "mean_absolute_difference_in_changes_between_members_as_percent_of_their_mean_size": 23.3}}}, {"quantity": "the shift of the electron barrier at the nearer interface, in eV", "methods_and_checks": ["Plane-wave PAW DFT, with waves that fade out about a cutoff of 510 eV and end at 561, a shifted 2×2×1 k-mesh and 0.2 eV of Gaussian smearing, extrapolated to none. The meta-GGA r²SCAN relaxed all the atoms, and so did the screened hybrid HSE06 for a defect that was put over 3.5 Å into the oxide. The other values, with the meta-GGA LAK's and the GGA PBEsol's, are single points on r²SCAN's structures. Each functional's last run had a search for lower electronic states, and a free spin unless a note says otherwise. A hybrid gives the oxide the widest gap of these, and is the least suited to the metal. Against 10 measured barriers for electrons, in stacks with stoichiometric interfaces, HSE06 was 1.34 eV off on average (42% of their size), mostly too low. That failed our check, as it did no better between like cases than predicting no change. Against 8 measured barriers for electrons, in stacks with oxidised interfaces, HSE06 was 0.80 eV off on average (25% of their size), mostly too low. That failed our check, as it did no better between like cases than predicting no change. A defect's shift of the barrier had the measured sign in 9 of 9 cases in HSE06, as a median over sites, though 7 of those medians were under 0.1 eV. No formation energy or size of a shift was checked. The cell is neutral, so any charge on the defect comes from the electrodes, whose Fermi level sets it. Every value is for this cell's 9.2 × 10¹³ defects per cm², with no correction to a lone defect. Inside the oxide that density favours smaller charges, lowers a positive defect's levels and raises a negative one's. No value has vibrations or temperature. The electrode has drawn O outwards, so that the oxide's outer layers are rebuilt and have O vacancies of their own. This stack's scavenging energies on an inner site of N are for the electrode's middle plane. The site lies in the electrode's outer plane at interface 1, where Ti114 had five N and one O."], "members": [{"member": "Al", "note": "In LAK and PBEsol the oxide's inner atoms hold a little charge at the Fermi level, in the tails of the electrode's states or in states of their own.", "HSE06": 0.01, "LAK": 0.01, "r²SCAN": 0.01, "PBEsol": 0.01}, {"member": "a vacancy", "note": "In r²SCAN the bonding also changed over 5 Å from the defect (Zr129–O140), which is particular to this model, and the bands' shifts include that dipole. The barrier's shift is this form's, and not the defect's in general. In r²SCAN another form, in which no atom has left its site, is 0.30 eV higher, and at this cell's density shifts it by +0.29 eV instead of +0.04. In LAK and PBEsol the oxide's inner atoms hold a little charge at the Fermi level, in the tails of the electrode's states or in states of their own.", "HSE06": 0.03, "LAK": 0.03, "r²SCAN": 0.04, "PBEsol": 0.03}], "agreement": {"margin": 0.02, "all methods": {"on_each_member's_sign": {"agree": 1, "disagree": 0, "too_close_to_tell": 1}, "on_each_pair's_order": {"agree": 0, "disagree": 0, "too_close_to_tell": 1}}, "LAK against HSE06": {"on_each_member's_sign": {"agree": 1, "disagree": 0, "too_close_to_tell": 1}, "on_each_pair's_order": {"agree": 0, "disagree": 0, "too_close_to_tell": 1}, "mean_difference": 0.0, "mean_absolute_difference_as_percent_of_the_mean_size": null, "mean_absolute_difference_in_changes_between_members_as_percent_of_their_mean_size": null}, "r²SCAN against HSE06": {"on_each_member's_sign": {"agree": 1, "disagree": 0, "too_close_to_tell": 1}, "on_each_pair's_order": {"agree": 0, "disagree": 0, "too_close_to_tell": 1}, "mean_difference": 0.005, "mean_absolute_difference_as_percent_of_the_mean_size": null, "mean_absolute_difference_in_changes_between_members_as_percent_of_their_mean_size": null}, "PBEsol against HSE06": {"on_each_member's_sign": {"agree": 1, "disagree": 0, "too_close_to_tell": 1}, "on_each_pair's_order": {"agree": 0, "disagree": 0, "too_close_to_tell": 1}, "mean_difference": 0.0, "mean_absolute_difference_as_percent_of_the_mean_size": null, "mean_absolute_difference_in_changes_between_members_as_percent_of_their_mean_size": null}}}]}